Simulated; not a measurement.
{"formula": "KSrBe2(BO3)2F", "space_group": "P6_3/m", "property": "effective masses", "method": {"name": "r²SCAN without spin–orbit coupling or phonons, as the bare bands' conductivity masses, averaged over each edge's carriers at 300 K", "program": "The DFT code and BoltzTraP2 26.3.1", "known_error": "We have no test on bands as narrow as its holes', whose masses depend strongly on the functional, and whose real carriers often hop as small polarons, while in our tests the electrons' masses of 12 semiconductors were 8% off HSE06's."}, "notes": ["A carrier's mass is the harmonic mean over directions.", "The distance to the next band is the least at one k-point, among the states within 0.1 eV of the edge.", "Values are capped at 50 mₑ. A heavier mass is only rough, and the interpolation's noise can make it far too light.", "The remaining notes are on the crystal's structure and ground state.", "The gap in r²SCAN is typically 20 to 30% too narrow, by our tests."], "values": {"electron_mass_mₑ": 0.55, "electron_masses_by_direction_mₑ": {"in the ab plane": 0.65, "along c": 0.43}, "electron_density_of_states_mass_mₑ": 0.56, "effective_density_of_conduction_states_at_300_K_per_cm3": 1.1e+19, "conduction_bottom_at": "Γ", "distance_to_the_next_conduction_band_eV": 0.68, "hole_mass_mₑ": 3.3, "hole_masses_by_direction_mₑ": {"in the ab plane": 2.2, "along c": "over 50"}, "hole_density_of_states_mass_mₑ": 9.3, "effective_density_of_valence_states_at_300_K_per_cm3": 7.1e+20, "valence_top_at": "M", "distance_to_the_next_valence_band_eV": 0.0}, "structure": {"cell": {"a": 4.773, "c": 15.068}, "sites": [["K", "2a", 0, 0, 0.25], ["Sr", "2b", 0, 0, 0], ["Be", "4f", "1/3", "2/3", 0.1385], ["B", "4f", "1/3", "2/3", 0.6121], ["O", "12i", 0.0214, 0.411, 0.6103], ["F", "2c", "1/3", "2/3", 0.25]], "relaxed_in": "r²SCAN", "starting_structure": "a measured one from the Crystallography Open Database"}, "ground_state": {"method": "r²SCAN", "program": "dft", "energy_above_hull_meV_per_atom": 4, "magnetic_order": "none"}, "notes_on_the_results": {"notes": ["Holes, whose edge lies at M: 2.22 mₑ in the ab plane and 100 along c, with a harmonic mean of 3.30. Their density-of-states mass, with all bands and valleys, is 9.31 mₑ. At the edge's own wavevector, the next band lies 0.01 eV lower. Among the states within 0.1 eV of the edge, that vertical distance falls to zero."]}, "run_times": {"this_property": ["r²SCAN single point with band energies, 6 runs (26 atoms, 50 k-points): from 9 s (bands at 28 k-points) to 35 s (bands at 320 k-points) on 16 vCPUs (AMD EPYC), summing to 1.9 min.", "r²SCAN single point with band energies (26 atoms, 50 k-points, bands at 1 k-point): 10 s on 4 vCPUs (AMD EPYC).", "BoltzTraP2, band interpolation and Boltzmann transport (26 atoms, 8 bands, 310 irreducible k-points): 25 s on 4 vCPUs (AMD EPYC).", "Together these used 32 vCPU-minutes."]}}